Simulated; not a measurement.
{"formula": "ScInSe3", "space_group": "Cmc2_1", "property": "Seebeck coefficient against doping and temperature", "of": {"carriers": "electrons"}, "method": {"name": "Boltzmann equation at a constant relaxation time, on r²SCAN's bands with spin–orbit coupling and without rVV10", "program": "The DFT code and BoltzTraP2 26.3.1", "known_error": "In our tests on 18 doped crystals with gaps under 1 eV in r²SCAN, it missed 76 measured coefficients by 24 μV/K in the median, and nine in ten by under 100. Our checks add no k-points between the lines that a note describes, so a value can occasionally be off by several times what they show, above all where many bands cross near an edge, as in a supercell."}, "notes": ["Each mass is that of one parabolic band with as many electrons and the same conductivity or Seebeck coefficient. Those are of the electrons alone, and count the undoped crystal's own among them.", "While one sign of carrier conducts, the coefficient depends on how the relaxation time changes with energy, and not on its length. The second set of values has scattering in proportion to the density of states, which in doped crystals missed measurements by more, nearly always falling short, and sometimes had the wrong sign.", "The highest power factor is sought among the dopings of 10¹⁷ to 10²¹ per cm³ that give the coefficient the carriers' own sign, and leave the Fermi level within 0.5 eV of the gap.", "Doping only moves the Fermi level in the static crystal's bands, which is crude at 10²¹ per cm³. Phonon drag and polarons are left out, and whether the crystal can be so doped or so heated isn't calculated."], "caution": "Some of these results are doubtful; see the notes after them.", "values": {"net_doping_per_cm3": [1e+18, 1e+19, 1e+20, 1e+21], "seebeck_coefficient_microvolt_per_K": {"300 K": [-550, -352, -158, -25], "600 K": [-613, -416, -218, -52], "900 K": [-430, -448, -255, -78]}, "seebeck_coefficient_with_scattering_by_density_of_states_microvolt_per_K": {"300 K": [-532, -335, -148, -15], "600 K": [-598, -401, -204, -31], "900 K": [-360, -428, -236, -47]}, "seebeck_coefficient_by_axis_microvolt_per_K": {"a": {"300 K": [-550, -352, -159, -28], "600 K": [-616, -418, -221, -57], "900 K": [-499, -454, -260, -87]}, "b": {"300 K": [-549, -350, -154, -12], "600 K": [-422, -405, -209, -50], "900 K": [656, null, -242, -110]}, "c": {"300 K": [-550, -352, -158, -24], "600 K": [-613, -415, -217, -48], "900 K": [-558, -449, -253, -72]}}, "conductivity_over_relaxation_time_1e18_per_ohm_m_s": {"300 K": [0.053, 0.53, 5.3, 44], "600 K": [0.051, 0.51, 5.1, 43], "900 K": [0.078, 0.49, 4.8, 41]}, "conductivity_over_relaxation_time_by_axis_1e18_per_ohm_m_s": {"a": {"300 K": [0.052, 0.52, 5.2, 46], "600 K": [0.051, 0.51, 5.1, 45], "900 K": [0.074, 0.5, 4.9, 44]}, "b": {"300 K": [0.0004, 0.0041, 0.04, 0.25], "600 K": [0.00042, 0.0038, 0.037, 0.25], "900 K": [0.021, 0.0062, 0.034, 0.27]}, "c": {"300 K": [0.11, 1.1, 11, 86], "600 K": [0.1, 1.0, 10, 83], "900 K": [0.14, 0.97, 9.6, 79]}}, "undoped_seebeck_coefficient_microvolt_per_K": {"600 K": -173, "900 K": -163}, "undoped_seebeck_coefficient_with_scattering_by_density_of_states_microvolt_per_K": {"600 K": 63, "900 K": -67}, "undoped_seebeck_coefficient_by_axis_microvolt_per_K": {"a": {"600 K": -457, "900 K": -299}, "b": {"600 K": 862, "900 K": 621}, "c": {"600 K": -658, "900 K": -468}}, "undoped_conductivity_over_relaxation_time_1e18_per_ohm_m_s": {"600 K": 0.0021, "900 K": 0.057}, "undoped_conductivity_over_relaxation_time_by_axis_1e18_per_ohm_m_s": {"a": {"600 K": 0.0016, "900 K": 0.048}, "b": {"600 K": 0.0018, "900 K": 0.04}, "c": {"600 K": 0.0029, "900 K": 0.081}}, "undoped_carriers_of_each_sign_per_cm3": {"600 K": 2.4e+16, "900 K": 7.1e+17}, "fermi_level_above_the_conduction_band_bottom_eV": {"300 K": [-0.11, -0.05, 0.03, 0.28], "600 K": [-0.26, -0.14, -0.01, 0.27], "900 K": [-0.4, -0.25, -0.05, 0.26]}, "conductivity_mass_in_electron_masses": {"300 K": [0.53, 0.53, 0.53, 0.64], "600 K": [0.55, 0.55, 0.56, 0.66], "900 K": [0.58, 0.58, 0.58, 0.69]}, "seebeck_mass_in_electron_masses": {"300 K": [1.6, 1.5, 1.4, 0.84], "600 K": [1.3, 1.3, 1.2, 0.87], "900 K": [1.1, 1.1, 1.1, 0.9]}, "highest_power_factor_over_relaxation_time_1e10_W_per_m_K2_s": {"300 K": 13, "600 K": 26, "900 K": 38}, "doping_at_that_power_factor_per_cm3": {"300 K": 9e+19, "600 K": 2e+20, "900 K": 3e+20}, "seebeck_coefficient_at_that_power_factor_microvolt_per_K": {"300 K": -165, "600 K": -170, "900 K": -172}, "gap_of_these_bands_eV": 0.86}, "structure": {"cell": {"a": 3.884, "b": 19.191, "c": 6.852}, "sites": [["Sc", "4a", 0, 0.1662, 0], ["In", "4a", 0, 0.3608, 0.0144], ["Se", "4a", 0, 0.0838, 0.3145], ["Se", "4a", 0, 0.2454, 0.6566], ["Se", "4a", 0, 0.4135, 0.3617]], "relaxed_in": "r²SCAN+rVV10", "starting_structure": "a calculated one from the Alexandria database"}, "ground_state": {"method": "r²SCAN+rVV10", "program": "dft", "energy_above_hull_meV_per_atom": 62, "magnetic_order": "none"}, "notes_on_the_results": {"notes": ["The undoped crystal's own electrons and holes change the coefficient by 10 μV/K or more up to 10¹⁸ per cm³ at 900 K, and the second set's often at heavier doping and lower temperature too. Those values hang on the gap, and on giving electrons and holes the same relaxation time. r²SCAN usually makes a gap too narrow. HSE06 gives these bands a gap of 1.29 eV.", "The bands have a gap of 0.86 eV, against a gap of 0.94 eV without spin–orbit coupling.", "Within 0.3 eV of their bottom, the conduction bands have minima at the zone-boundary point k = (0.5, 0.5, 0.5) (one valley) and at the zone-boundary point k = (0.5, 0.5, 0.5) (one valley, 0.02 eV higher). Here k is in the reciprocal axes of the conventional cell. Valleys with a barrier of under 15 meV between them count as one. Where two bands cross, the interpolation can make the crossing look like a valley.", "The sums count the calculated bands' states within 1.2 eV of the band edges, with BoltzTraP2's limit on the Fermi function's argument (fd._FD_XMAX) set to 60. For the second set, our script finds the mean squared velocity at each energy in bins of 0.005 meV, on up to eight randomly shifted k-meshes.", "BoltzTraP2 interpolated the bands from 1,080 k-points that symmetry leaves distinct, and misses further points near the edges by about 1 meV. The crystal's lattice planes lie up to 9.6 Å apart, so each k-point near a band edge was put on a line of 16 across the zone, at right angles to those planes. As a check, the sums were repeated with lines of half as many, and with a Fourier series that is smoother from one line to the next, each time with other random shifts. That changes the given tables of Seebeck coefficients and conductivities by 4% or less, with a coefficient's size taken as at least 86 μV/K and at most 500. Any that it changes by over 5%, or doesn't give, is null, as is an axis's coefficient wherever its conductivity is. So is any mass or power factor that rests on one, or itself changes by over 10%, or whose best doping isn't settled.", "The undoped values hang on the gap, and the coefficient above all on the assumption that electrons and holes have the same relaxation time. At 600 K the two sets disagree even in its sign, so the bands alone don't settle it. At 600 K they hold only for a perfect crystal, since a real one's defects can outnumber so few carriers. At 300 K so few carriers cross the gap that they aren't given.", "The values without an axis are for grains of all orientations side by side. It can conduct under 5% as well along b as it does at best, so the coefficient there is of little use, and a few carriers of the other sign can set it.", "The remaining notes are on the crystal's structure and ground state.", "At its size, the gap in r²SCAN+rVV10 is typically 20 to 40% too narrow, by our tests, and can be under half the real one."]}, "run_times": {"this_property": ["r²SCAN single point, 2 runs (10 atoms): 10 s (36 k-points) and 33 s (144 k-points) on 4 vCPUs (Intel Xeon).", "r²SCAN single point with band energies, 2 runs (10 atoms, 135 k-points): 26 s (bands at 24 k-points) and 41 s (bands at 118 k-points) on 4 vCPUs.", "r²SCAN single point with band energies (10 atoms, 135 k-points, bands at 10 k-points): 3 s on one H100 GPU.", "r²SCAN+SOC single point with band energies, 3 runs (10 atoms, 120 k-points): from 28 s (bands at 40 k-points) to 57 s (bands at 160 k-points) on 16 vCPUs (AMD EPYC), summing to 2.3 min.", "r²SCAN+SOC single point with band energies, 4 runs (10 atoms, 120 k-points): from 3.2 min to 9.0 min (both of those: bands at 201 k-points) on 16 vCPUs (Intel Xeon), summing to 19 min.", "BoltzTraP2, band interpolation and Boltzmann transport, 3 runs (10 atoms, 20 bands): from 18 s (563 irreducible k-points) to 29 s (1,080 irreducible k-points) on 4 vCPUs (AMD EPYC), summing to 69 s.", "BoltzTraP2, band interpolation and search for valleys (10 atoms, 20 bands, 283 irreducible k-points): 2 s on 4 vCPUs (AMD EPYC).", "Together these used 5.8 vCPU-hours and 3 s of an H100."]}}